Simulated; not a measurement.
{"formula": "Sr2LaV3O9", "space_group": "C2/m", "property": "electronic permittivity and Born charges", "method": {"name": "HSE06 perturbation theory, with the ions held, on the structure from r²SCAN+U (U = 1 eV on V), in its magnetic order", "program": "dft", "known_error": "In our tests of HSE06 on 15 magnetic insulators, beside four in which it gave no value or didn't finish, the electronic permittivity was typically 6% from the measured one, and no crystal's mean error was much over 10%, except in two compounds of Eu, whose values were 20 and 51% too high."}, "notes": ["The indices and the reflectance, at normal incidence, hold well below the gap and above the vibrations, and the polarisability is by Clausius and Mossotti's relation. A single permittivity is a mean over directions, and the single index and the reflectance follow from the mean electronic permittivity. The principal indices are listed lowest first, and the birefringence is their spread.", "Tensors have x along a and y in the plane of a and b, and a Born tensor is that of the atom at its site's listed position, with a row for each direction of the field. An element's sites are numbered in the structure's order.", "The remaining notes are on the crystal's structure and ground state.", "In our tests on oxides, the gap in r²SCAN with a U missed measured ones by 0.5 eV on average, and was about as often too wide as too narrow.", "r²SCAN+U can choose the wrong magnetic order, or give one to a crystal that really has none.", "With a U, an order of the d orbitals can distort a crystal far more than it really does."], "caution": "Some of these results are doubtful; see the notes after them.", "structure": {"cell": {"a": 9.416, "b": 5.525, "c": 6.722, "beta": 91.05}, "sites": [["Sr", "4i", 0.3333, 0, 0.3314], ["La", "2a", 0, 0, 0], ["V", "2c", 0, 0, 0.5], ["V", "4i", 0.3329, 0, 0.8275], ["O", "2b", 0, 0.5, 0], ["O", "4e", 0.25, 0.25, 0], ["O", "4i", 0.1754, 0, 0.67], ["O", "8j", 0.0761, 0.2457, 0.3239]], "relaxed_in": "r²SCAN+U (U = 1 eV on V)", "starting_structure": "a guess, made by putting other elements into another crystal's structure, and relaxing or resizing it with learned potentials"}, "values": {"electronic_permittivity": 6.33, "refractive_index": 2.52, "principal_refractive_indices": [2.42, 2.43, 2.69], "birefringence": 0.27, "reflectance_below_the_gap": 0.186, "electronic_polarisability_Å3_per_formula_unit": 26.7, "electronic_permittivity_tensor": [[6.79, 0, 0.65], [0, 5.9, 0], [0.65, 0, 6.3]], "born_charges_e": [{"site": "Sr", "mean": 2.59, "tensor": [[2.57, 0, 0.04], [0, 2.54, 0], [-0.02, 0, 2.66]]}, {"site": "La", "mean": 4.36, "tensor": [[4.55, 0, 0.07], [0, 4.42, 0], [0.18, 0, 4.11]]}, {"site": "V1", "mean": 3.45, "tensor": [[2.42, 0, -1.47], [0, 4.27, 0], [-1.63, 0, 3.65]]}, {"site": "V2", "mean": 6.4, "tensor": [[7.2, 0, 0.99], [0, 5.94, 0], [0.72, 0, 6.06]]}, {"site": "O1", "mean": -3.49, "tensor": [[-4.46, 0, -1.76], [0, -2.43, 0], [-2.33, 0, -3.59]]}, {"site": "O2", "mean": -2.95, "tensor": [[-2.66, 0.41, 0.35], [0.71, -3.28, -1.23], [0.76, -1.48, -2.9]]}, {"site": "O3", "mean": -2.6, "tensor": [[-3.68, 0, -1.2], [0, -1.69, 0], [-0.82, 0, -2.42]]}, {"site": "O4", "mean": -2.8, "tensor": [[-2.34, -1.0, 0.7], [-0.96, -3.32, 0.95], [0.63, 0.87, -2.74]]}]}, "ground_state": {"method": "r²SCAN+U", "program": "dft", "energy_above_hull_meV_per_atom": 8, "magnetic_order": "antiferromagnetic"}, "notes_on_the_results": {"notes": ["Where the gap without exact exchange is narrow or closed, as it is here, HSE06's electronic permittivity can be far off.", "The structure's stability wasn't tested in HSE06. In r²SCAN+U a vibration at Γ is imaginary, at 46i cm⁻¹.", "The remaining notes are on the crystal's structure and ground state.", "The crystal's relaxation began in space group P-3m1 with 15 atoms in the primitive cell, and didn't keep that symmetry."]}, "run_times": {"this_property": ["HSE06 single point (30 atoms, 24 k-points, spin-polarised): 20 min on 16 vCPUs (Intel Xeon).", "HSE06 DFPT permittivity and Born charges with their ground state (30 atoms, 24 k-points, spin-polarised): 94 min on 32 vCPUs (Intel Xeon).", "Together these used 55 vCPU-hours."]}}